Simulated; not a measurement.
{"formula": "Na2Ca4ZrNbSi4O17F", "space_group": "P2_1", "property": "spin–orbit splittings at the band edges", "method": {"name": "r²SCAN with spin–orbit coupling", "program": "dft", "known_error": "In our tests on 11 semiconductors with no atom heavier than tellurium, r²SCAN's split-off energies were typically 5% under the measured ones (in Carrier and Wei, arXiv:cond-mat/0403409), while its gaps are usually too narrow, and its spin splittings have had only one test against measurement (Sakano et al., arXiv:1205.3005)."}, "notes": ["The bands, and so the gap, were made self-consistent with spin–orbit coupling, with no atom moved.", "Coordinates of k are in the reciprocal axes of the conventional cell.", "The remaining notes are on the crystal's structure and ground state.", "In a wide-gap oxide of Ti, V, Nb, Ta, Mo or W, the gap in r²SCAN is typically 0 to 15% below the measured edge of absorption, by our tests."], "caution": "The crystal's structure or ground state is in some doubt; see the notes after the results.", "values": {"r²SCAN_gap_without_the_coupling_eV": 4.53, "r²SCAN_gap_with_the_coupling_eV": 4.52, "valence_top_at": "zone-boundary point k = (0.5, 0, −0.5)", "conduction_bottom_at": "near k = (0.17, 0, −0.33)", "valence_spin_splitting_meV": 0, "valence_spin_splitting_coefficient_α_eV_Å": "under 0.05", "conduction_spin_splitting_meV": 5}, "structure": {"cell": {"a": 7.294, "b": 10.259, "c": 10.837, "beta": 108.96}, "sites": [["Na", "2a", 0.0524, 0, 0.3675], ["Na", "2a", 0.1874, 0.1492, 0.122], ["Ca", "2a", 0.0531, 0.3801, 0.3481], ["Ca", "2a", 0.1989, 0.7645, 0.1533], ["Ca", "2a", 0.2989, 0.262, 0.854], ["Ca", "2a", 0.4461, 0.4916, 0.6337], ["Zr", "2a", 0.4467, 0.8734, 0.658], ["Nb", "2a", 0.3037, 0.6346, 0.865], ["Si", "2a", 0.0648, 0.6943, 0.4391], ["Si", "2a", 0.135, 0.4464, 0.0721], ["Si", "2a", 0.3034, 0.956, 0.921], ["Si", "2a", 0.3756, 0.1952, 0.5665], ["O", "2a", 0.0194, 0.7193, 0.2864], ["O", "2a", 0.0641, 0.7022, 0.7777], ["O", "2a", 0.0795, 0.981, 0.9171], ["O", "2a", 0.1151, 0.3209, 0.9814], ["O", "2a", 0.1386, 0.2055, 0.524], ["O", "2a", 0.1521, 0.5524, 0.4903], ["O", "2a", 0.1816, 0.8182, 0.5256], ["O", "2a", 0.2021, 0.5794, 0.0178], ["O", "2a", 0.2716, 0.4192, 0.2219], ["O", "2a", 0.274, 0.4747, 0.7856], ["O", "2a", 0.2912, 0.9586, 0.7678], ["O", "2a", 0.3795, 0.8169, 0.9899], ["O", "2a", 0.4092, 0.3007, 0.4633], ["O", "2a", 0.4191, 0.0819, 0.9961], ["O", "2a", 0.4275, 0.0471, 0.5402], ["O", "2a", 0.4558, 0.6988, 0.7557], ["O", "2a", 0.4784, 0.2524, 0.71], ["F", "2a", 0.2432, 0.9699, 0.2396]], "relaxed_in": "r²SCAN", "starting_structure": "a calculated one from the Materials Project"}, "ground_state": {"method": "r²SCAN", "program": "dft", "energy_above_hull_meV_per_atom": 0, "magnetic_order": "none"}, "notes_on_the_results": {"notes": ["Without the coupling, neither edge is a threefold level that lies clear of the other bands, so no split-off energy is given.", "Spins at the valence edge: the band's two branches lie within 1 meV of each other. Near the zone-boundary point k = (0.5, 0, −0.5) they have no splitting that is linear in k, or one with a coefficient under 0.05 eV Å. The fit gives about 0.005, which is too small to be resolved here.", "Spins at the conduction edge: the band's two branches lie 5.1 meV apart. The edge is a valley away from the k-points at which time reversal makes them meet, so it has no linear coefficient.", "The remaining notes are on the crystal's structure and ground state.", "Learned potentials relaxed some other structures of this formula and put them higher, and DFT didn't calculate them, so one may still be lower."]}, "run_times": {"this_property": ["r²SCAN+SOC single point with band energies (60 atoms, 20 k-points, with a search for the band edges over many further k-points): 6.9 min on 16 vCPUs (AMD EPYC)."]}}